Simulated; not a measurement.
{"material": "amorphous SiO₂/largely crystalline HfO₂ with an oxide layer of 50% Ge and 50% Tl", "family": "dipole layers between amorphous silica and largely crystalline hafnia", "design": {"dopant": "Tl", "codopant": "Ge", "share": 50}, "added_cations_1e14_per_cm2": {"Ge": 3.63, "Tl": 3.63}, "method": "Learned potentials made this structure. NEP89 quenched the two films, and PET-MAD relaxed them, and then, with every mass set to 25 u, melted the middle of the stack at 5000 K, held it at 3200 K for 4.5 ps, cooled it to 1400 K in 9 ps and then to 100 K, and relaxed it. r²SCAN at 500 eV (PAW, Γ point, dipole correction) then relaxed it for up to 12 steps, towards 0.12 eV/Å. Atoms tagged 0 stayed where the potentials put them, and those tagged 2 moved as one body. The undoped stacks' and crystalline oxides' values were calculated beforehand in the DFT code, with the same PAW files. A threshold shift is the vacuum step of a blank, which is the same stack with a layer of HfO₂, less this stack's.", "check_against_measurements": "This method missed its check: for six elements, differences between mean shifts were 0.32 V off, where 0.25 was allowed and predicting no change gives 0.44. That supports a large change's direction, and not its size. The other quantities are unchecked. No measured shift was compared for Ge. No measured shift was compared for Tl.", "limits": "There is no silicon channel, gate metal or fixed charge, and the layer was put at the interface by hand. The potentials have no explicit long-range electrostatics. PET-MAD's energies favour large dipoles more than r²SCAN's do, so it probably exaggerates differences between layers. The slab's free faces can set its gap. The melt's height is fixed by an assumed volume for each oxide, which the added thickness mostly repeats.", "note": "This is one small glass. Its step scatters from glass to glass by 0.6 to 1.2 V, depending on the layer, so only the mean of many is a prediction. A state's shares are as the DFT code divides it among the atoms, and another division would give other shares.", "zero_of_the_shifts": "The blank only adds HfO₂ to HfO₂, which should shift nothing, yet its vacuum step lies 0.26 ± 0.05 V from that of the stack with no layer, for an unknown cause. So the zero of these shifts is unsure by about that much, and those from the blank were mostly more negative than the measured ones.", "threshold_shift_of_all_cells_V": {"mean": -0.809, "standard_error": 0.084, "cells": 128, "mean_from_the_stack_with_no_layer": -0.544}, "r2SCAN": {"vacuum_step_hafnia_less_silica_eV": -0.211, "slab_gap_eV": 3.525, "highest_filled_state_shares": {"O": 0.7, "Si": 0.01, "Hf": 0.03, "Tl": 0.25, "Ge": 0.01}, "lowest_empty_state_shares": {"O": 0.55, "Si": 0.08, "Hf": 0.01, "Tl": 0.06, "Ge": 0.3}, "threshold_shift_V": -1.079, "largest_force_left_eV_per_angstrom": 0.665, "dopants": {"Ge": {"effective_coordination_number": 4.42, "oxygen_bond_angstrom": 1.797, "share_of_its_oxygens_on_Si": 0.38, "share_of_its_oxygens_on_Hf": 0.5}, "Tl": {"effective_coordination_number": 3.06, "oxygen_bond_angstrom": 2.602, "share_of_its_oxygens_on_Si": 0.67, "share_of_its_oxygens_on_Hf": 0.42}}, "Si_O_Si_bridges": 43, "oxygens_on_one_Si": 10, "O_O_bonds": 0}, "structure_from_the_learned_potentials": {"cell_angstrom": [10.5, 10.5, 29.0], "elements": "O O O Si O Si Si Si Si O O O Si O O Si O O Si O Si O O Si O Si O Si O Si O O O O O Si O O Si O Si O O O O O O Si O O O O O O O Si O Si Si Si Si O Si O O O O O Si O O O O Hf O Hf Hf O O O O O O O O O Hf Hf O O O Hf O Hf O O O O Hf O Hf O O O Hf O Hf Hf O O O O Hf Hf Hf O Hf Hf O Hf O O O Hf Hf Hf O O O Hf O Hf O O O O O O O O Hf O O O O O O O Tl Tl O Ge O Ge O Ge Ge O Tl O O Tl", "tags": "101001111001011111000011000010001111110101010010000100011110101101010100221221221222211121211122222122112111212212211112111122121221112121111222111111111111111111", "positions_angstrom": [[1.834, 7.572, 12.948], [8.64, 5.703, 7.515], [2.233, 9.761, 9.128], [5.654, 4.928, 6.706], [6.681, 10.021, 8.815], [5.342, 0.31, 8.538], [0.852, 3.544, 13.138], [0.87, 5.536, 16.346], [1.499, 4.816, 9.285], [6.353, 4.644, 8.152], [8.553, 8.902, 7.397], [1.544, 2.478, 12.155], [1.719, 0.686, 8.496], [1.938, 1.5, 16.718], [9.084, 6.18, 11.413], [9.104, 10.252, 11.416], [4.687, 0.667, 9.984], [0.109, 0.249, 11.789], [2.967, 1.622, 5.927], [2.766, 3.223, 5.616], [8.082, 9.222, 8.894], [2.188, 3.916, 7.985], [7.992, 7.771, 9.592], [1.448, 1.079, 11.393], [8.873, 7.211, 5.368], [7.969, 4.474, 8.362], [9.904, 9.843, 5.356], [2.728, 4.519, 6.57], [9.9, 3.979, 12.459], [0.227, 0.651, 5.897], [0.451, 7.987, 6.738], [4.494, 1.259, 5.434], [7.073, 3.148, 12.745], [9.079, 10.145, 9.782], [8.221, 4.302, 9.967], [3.444, 8.748, 8.722], [1.402, 1.531, 9.818], [4.932, 9.256, 12.016], [8.563, 2.838, 5.974], [2.833, 0.316, 11.787], [8.208, 5.837, 5.944], [7.941, 0.732, 11.943], [2.876, 1.287, 7.521], [5.323, 1.248, 12.443], [8.455, 3.114, 7.588], [5.592, 3.574, 5.84], [0.844, 2.825, 14.576], [9.53, 8.482, 6.184], [0.432, 0.506, 7.513], [6.58, 5.996, 5.897], [1.726, 0.815, 5.235], [4.302, 8.013, 9.911], [4.114, 5.325, 6.831], [0.811, 6.047, 8.524], [7.326, 1.817, 5.559], [8.101, 7.455, 11.176], [2.698, 8.13, 15.976], [4.437, 0.244, 11.554], [4.983, 7.765, 11.381], [1.43, 6.865, 7.272], [6.904, 1.558, 12.947], [1.761, 5.754, 6.121], [9.475, 4.64, 11.014], [0.233, 4.184, 10.07], [8.563, 4.352, 5.289], [6.52, 7.21, 11.548], [5.712, 1.647, 7.673], [4.441, 9.656, 7.817], [5.797, 2.002, 6.102], [4.188, 6.572, 12.164], [2.737, 7.598, 7.902], [9.898, 2.016, 5.593], [8.152, 3.063, 21.952], [9.626, 10.062, 23.336], [1.522, 1.187, 19.729], [9.627, 3.062, 23.336], [1.788, 8.312, 22.233], [9.393, 8.294, 19.867], [0.421, 4.81, 23.704], [2.901, 6.562, 21.948], [3.536, 10.23, 18.069], [5.622, 6.564, 21.755], [8.48, 1.313, 23.765], [3.229, 4.812, 23.763], [8.15, 6.565, 21.952], [4.17, 1.308, 19.856], [5.259, 3.042, 19.645], [9.99, 9.952, 16.317], [0.421, 8.312, 23.707], [10.214, 4.381, 16.284], [5.621, 10.062, 21.755], [5.239, 10.073, 19.607], [3.674, 2.934, 18.141], [0.006, 6.58, 19.624], [0.375, 3.061, 21.748], [5.669, 1.311, 23.712], [2.903, 3.062, 21.948], [8.481, 8.314, 23.765], [4.375, 3.061, 23.338], [9.395, 4.878, 19.994], [7.038, 1.313, 22.24], [3.228, 1.313, 23.762], [2.314, 4.768, 16.317], [8.419, 8.748, 16.352], [7.04, 4.813, 22.238], [8.935, 3.117, 18.317], [5.216, 6.623, 19.601], [0.054, 9.984, 19.629], [0.372, 10.061, 21.749], [6.545, 6.559, 18.105], [0.373, 6.562, 21.75], [8.482, 4.814, 23.764], [7.912, 8.27, 18.321], [7.036, 8.313, 22.242], [1.79, 4.81, 22.233], [7.083, 1.14, 14.484], [2.684, 4.765, 18.419], [2.652, 8.334, 18.038], [6.523, 10.192, 18.079], [4.372, 10.061, 23.339], [1.484, 8.253, 19.946], [9.015, 10.157, 18.281], [1.479, 4.866, 20.098], [7.883, 4.86, 18.529], [1.789, 1.312, 22.232], [9.626, 6.562, 23.336], [6.523, 3.067, 18.106], [5.67, 4.811, 23.709], [6.678, 8.344, 20.062], [4.373, 6.56, 23.339], [5.624, 3.061, 21.754], [7.921, 1.372, 18.561], [4.228, 4.783, 19.828], [6.726, 4.815, 20.129], [3.228, 8.312, 23.761], [3.668, 6.532, 18.154], [0.42, 1.313, 23.704], [6.722, 1.347, 20.144], [9.023, 6.529, 18.146], [9.467, 1.311, 19.991], [10.427, 3.117, 19.717], [2.9, 10.062, 21.949], [8.149, 10.063, 21.952], [5.668, 8.312, 23.714], [4.163, 8.385, 19.622], [2.441, 5.455, 10.485], [0.841, 9.42, 17.753], [1.052, 3.329, 18.114], [7.594, 3.569, 15.13], [6.088, 9.56, 15.368], [1.908, 4.81, 13.16], [2.481, 6.127, 12.166], [0.51, 6.594, 15.197], [0.525, 2.697, 16.404], [8.75, 8.731, 11.944], [2.787, 1.344, 18.404], [1.514, 7.958, 14.692], [1.096, 6.307, 17.846], [3.678, 2.791, 15.275], [9.714, 1.469, 16.402], [0.505, 9.37, 14.723], [5.506, 3.986, 11.17]]}, "structure_after_r2SCAN": {"cell_angstrom": [10.5, 10.5, 29.0], "elements": "O O O Si O Si Si Si Si O O O Si O O Si O O Si O Si O O Si O Si O Si O Si O O O O O Si O O Si O Si O O O O O O Si O O O O O O O Si O Si Si Si Si O Si O O O O O Si O O O O Hf O Hf Hf O O O O O O O O O Hf Hf O O O Hf O Hf O O O O Hf O Hf O O O Hf O Hf Hf O O O O Hf Hf Hf O Hf Hf O Hf O O O Hf Hf Hf O O O Hf O Hf O O O O O O O O Hf O O O O O O O Tl Tl O Ge O Ge O Ge Ge O Tl O O Tl", "tags": "101001111001011111000011000010001111110101010010000100011110101101010100221221221222211121211122222122112111212212211112111122121221112121111222111111111111111111", "positions_angstrom": [[1.486, 7.69, 12.624], [8.64, 5.703, 7.515], [2.244, 9.766, 9.13], [5.654, 4.928, 6.706], [6.681, 10.021, 8.815], [5.348, 0.312, 8.537], [0.723, 3.594, 12.956], [0.122, 5.66, 15.8], [1.481, 4.798, 9.261], [6.353, 4.644, 8.152], [8.553, 8.902, 7.397], [1.504, 2.533, 12.043], [1.719, 0.686, 8.496], [1.264, 1.614, 16.407], [9.034, 6.19, 11.328], [9.173, 10.201, 11.405], [4.708, 0.693, 9.982], [0.198, 0.166, 11.725], [2.967, 1.622, 5.927], [2.766, 3.223, 5.616], [8.082, 9.222, 8.894], [2.188, 3.916, 7.985], [7.905, 7.773, 9.571], [1.478, 1.096, 11.366], [8.873, 7.211, 5.368], [7.969, 4.474, 8.362], [9.904, 9.843, 5.356], [2.728, 4.519, 6.57], [9.76, 3.944, 12.314], [0.227, 0.651, 5.897], [0.451, 7.987, 6.738], [4.494, 1.259, 5.434], [7.128, 3.009, 12.996], [9.112, 10.111, 9.768], [8.14, 4.273, 9.955], [3.448, 8.749, 8.711], [1.412, 1.546, 9.796], [4.927, 9.256, 11.967], [8.563, 2.838, 5.974], [2.884, 0.401, 11.803], [8.208, 5.837, 5.944], [8.087, 0.763, 11.913], [2.876, 1.287, 7.521], [5.446, 1.197, 12.44], [8.455, 3.114, 7.588], [5.592, 3.574, 5.84], [0.598, 2.817, 14.323], [9.53, 8.482, 6.184], [0.432, 0.506, 7.513], [6.58, 5.996, 5.897], [1.726, 0.815, 5.235], [4.296, 7.996, 9.886], [4.114, 5.325, 6.831], [0.811, 6.047, 8.524], [7.326, 1.817, 5.559], [8.021, 7.444, 11.149], [1.902, 8.332, 15.565], [4.48, 0.264, 11.553], [4.918, 7.75, 11.38], [1.43, 6.865, 7.272], [7.025, 1.39, 13.027], [1.761, 5.754, 6.121], [9.416, 4.66, 10.915], [0.162, 4.188, 9.971], [8.563, 4.352, 5.289], [6.444, 7.158, 11.537], [5.712, 1.647, 7.673], [4.443, 9.663, 7.812], [5.797, 2.002, 6.102], [4.014, 6.662, 12.187], [2.737, 7.598, 7.902], [9.898, 2.016, 5.593], [7.147, 3.253, 21.447], [8.621, 10.252, 22.832], [0.563, 1.36, 19.299], [8.622, 3.252, 22.832], [0.783, 8.502, 21.729], [8.42, 8.487, 19.319], [-0.584, 5.0, 23.2], [1.896, 6.752, 21.444], [2.651, 10.381, 17.687], [4.617, 6.754, 21.25], [7.475, 1.503, 23.26], [2.224, 5.002, 23.258], [7.145, 6.755, 21.448], [3.226, 1.49, 19.443], [4.32, 3.26, 19.177], [8.907, 10.127, 15.689], [-0.584, 8.502, 23.202], [9.559, 4.433, 15.578], [4.616, 10.252, 21.251], [4.298, 10.231, 19.133], [2.756, 3.151, 17.776], [-0.96, 6.751, 19.102], [-0.63, 3.251, 21.244], [4.665, 1.502, 23.207], [1.899, 3.252, 21.444], [7.476, 8.504, 23.261], [3.37, 3.251, 22.834], [8.403, 5.056, 19.5], [6.034, 1.503, 21.736], [2.223, 1.503, 23.257], [1.58, 4.954, 15.903], [7.421, 8.761, 15.852], [6.035, 5.003, 21.734], [7.983, 3.333, 17.744], [4.236, 6.831, 19.135], [-0.928, 10.17, 19.053], [-0.633, 10.251, 21.245], [5.574, 6.74, 17.628], [-0.632, 6.752, 21.245], [7.477, 5.005, 23.26], [6.962, 8.416, 17.806], [6.032, 8.503, 21.737], [0.786, 5.0, 21.729], [7.208, 0.613, 14.428], [1.761, 4.976, 17.998], [1.696, 8.566, 17.611], [5.553, 10.395, 17.558], [3.367, 10.252, 22.835], [0.487, 8.433, 19.425], [8.039, 10.352, 17.672], [0.472, 5.076, 19.606], [6.903, 5.045, 18.053], [0.784, 1.502, 21.728], [8.621, 6.752, 22.832], [5.55, 3.26, 17.585], [4.665, 5.001, 23.204], [5.704, 8.547, 19.556], [3.368, 6.751, 22.834], [4.62, 3.251, 21.25], [6.942, 1.571, 18.034], [3.263, 4.998, 19.407], [5.738, 4.978, 19.637], [2.223, 8.502, 23.256], [2.693, 6.758, 17.735], [-0.584, 1.503, 23.2], [5.766, 1.546, 19.624], [8.07, 6.674, 17.635], [8.49, 1.498, 19.415], [9.446, 3.31, 19.196], [1.895, 10.252, 21.445], [7.144, 10.253, 21.448], [4.664, 8.502, 23.209], [3.178, 8.571, 19.248], [2.414, 5.431, 10.448], [-0.136, 9.6, 17.202], [0.158, 3.515, 17.649], [7.136, 4.175, 14.962], [5.089, 9.6, 15.074], [1.713, 4.896, 13.04], [2.295, 6.226, 12.075], [-0.2, 6.697, 14.615], [-0.1, 2.763, 15.985], [8.679, 8.715, 11.907], [1.921, 1.502, 18.079], [0.778, 8.123, 14.264], [0.13, 6.414, 17.31], [3.205, 2.849, 15.22], [9.078, 1.632, 15.935], [-0.323, 9.465, 14.262], [5.446, 3.871, 11.453]]}, "run_times": ["melt and quench of 2 cells with the learned potential PET-MAD, 64 runs (162 atoms): 2,270 to 5,699 s each on 4 vCPUs (AMD EPYC, Intel Xeon).", "r²SCAN relaxation, 128 runs (162 atoms): 89 to 699 s each on 16 vCPUs (AMD EPYC, Intel Xeon).", "HSE06 single point, 4 runs (162 atoms): 408 to 1,136 s each on 16 vCPUs (AMD EPYC, Intel Xeon)."]}